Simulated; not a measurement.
{"formula": "La3GeN", "space_group": "P4/mbm", "property": "optical response and colour of a metal", "method": {"name": "r²SCAN+rVV10", "program": "dft", "known_error": "In our tests on 21 metals, its reflectance near 633 nm missed the measured one by 4 percentage points in the median, but by 19 to 28 in copper, TiN and AuAl₂, and in an earlier test by 38 in VN."}, "notes": ["The spectrum is that of independent particles, without local fields or spin–orbit coupling. The free electrons' damping isn't calculated, but taken as 0.1 eV. The transitions between bands are smeared by 0.1 eV, and their lifetimes, which would smooth peaks and dips, are left out.", "A reflectance is a flat surface's at normal incidence, and the colour is that of its mirror reflection in daylight. They and ε are means over polarisations. The film is free-standing and has that mean ε, and the sunlight is AM1.5G. The sphere is far smaller than the wavelength, and a value for a range is a mean over photon energy.", "These are the figures of the magnetic order that is given, and can change much with that order. The plasma energy and colour can be far off if the moments are false. r²SCAN+rVV10 misplaces the f levels of La, so the transitions from or to them are unreliable.", "The lowest plasmon is taken as the first energy at which ε₁ rises through zero with an ε₂ under 2, or under 5 if that zero is sharp. The strongest peak of energy loss can lie far higher. Over 8 eV ε₁ often grazes zero, so the plasmon can be many eV wide, and another zero could have counted. Its energy hasn't been tested against measurement."], "caution": "The crystal's structure or ground state is in some doubt; see the notes after the results.", "values": {"unscreened_plasma_energy_of_free_electrons_eV": 3.11, "least_unscreened_plasma_energy_over_polarisations_eV": 2.93, "polarisation_of_plasmon_and_onset": "along c", "lowest_plasmon_eV": 11.24, "interband_onset_eV": null, "reflectance_percent": {"450 nm": 44, "550 nm": 44, "633 nm": 42, "650 nm": 42}, "permittivity_at_633_nm": {"ε1": 5.4, "ε2": 13}, "interband_ε2": {"0.5 eV": 26, "0.75 eV": 23, "1 eV": 16, "1.25 eV": 16, "1.5 eV": 16, "2 eV": 13, "3 eV": 13, "5 eV": 7.0}, "colour_CIELAB": {"L*": 72, "a*": -2, "b*": 0, "C*": 2}, "sunlight_absorbed_by_an_opaque_piece_percent": 53, "daylight_through_a_10_nm_film_percent": 30, "width_of_hyperbolic_range_eV": 0.0, "absorption_of_a_small_sphere_in_water_um2_per_um3": {"400 to 700 nm": 15, "700 to 1350 nm": 7.4}, "mean_interband_ε2_from_800_to_2500_nm": 19}, "structure": {"cell": {"a": 6.929, "c": 5.23}, "sites": [["La", "2a", 0, 0, 0], ["La", "4h", 0.1883, 0.6883, 0.5], ["Ge", "2d", 0, 0.5, 0], ["N", "2b", 0, 0, 0.5]], "relaxed_in": "r²SCAN+rVV10", "starting_structure": "a calculated one from the Open Quantum Materials Database"}, "ground_state": {"method": "r²SCAN+rVV10", "program": "dft", "energy_above_hull_meV_per_atom": 25, "magnetic_order": "ferromagnetic", "kind_of_order_is_decided_in_this_method": false}, "notes_on_the_results": {"notes": ["The free electrons' plasma energy is 3.11 eV (2.9 across c and 3.5 along c). The plasmon is given for light polarised along c, where the crystal conducts best. That polarisation's ε₁ first rises through zero at 0.79 eV, but with an ε₂ of 19 that is too damped to count as a plasmon. The lowest zero that is sharp, or has little loss, is the plasmon at 11.24 eV.", "For light polarised along c, the ε₂ of the transitions between bands is already over 1 at 0.3 eV, the lowest energy that is looked at, so no onset is given. A clear window, in which it stays under 1 just above the plasmon, is looked for only where the plasmon lies under 5 eV.", "At 633 nm, depending on the polarisation, it reflects 40% across c and 46% along c, a contrast of 6 points.", "The absorption of a small sphere of it in water has no strong, clear peak between 0.5 and 5 eV, but rises to 66 μm² per μm³ by 5 eV. The sphere's plasmon needs ε₁ near −3.5 and a small ε₂.", "From 4.64 eV to 5.10 eV, ε₁ is negative for one polarisation and positive for another, and that is the widest of several such stretches. But to count as hyperbolic it has to be larger in size than ε₂ in both, and no such range is 0.05 eV wide. Within that stretch it comes nearest at 4.92 eV, where ε is −1.3 + 6.3i across c and 1.2 + 7.5i along c.", "The remaining notes are on the crystal's structure and ground state.", "An estimate puts this formula's other structure higher. It rests on a stored DFT result in the DFT code's r²SCAN, shifted by a fit to the scale of the DFT code's r²SCAN+rVV10. Only the shift depends on a structure that a learned potential relaxed.", "The magnetic order is undecided, since the lowest states are too close to rank with confidence. DFT often gives a metal weak moments that the real one lacks, so this one's may not be real."]}, "run_times": {"this_property": ["r²SCAN+rVV10 single point with independent-particle optics (10 atoms, 350 k-points, 175-point k-mesh for the optics, 197 bands, k·p interpolation between the k-points, spin-polarised): 57 s on 16 vCPUs (AMD EPYC)."]}}